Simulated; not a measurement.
{"formula": "Cu5Sb", "space_group": "Cmmm", "property": "Mössbauer parameters", "of": {"nucleus": "121Sb"}, "method": {"name": "r²SCAN", "program": "dft", "known_error": "In our tests its isomer shifts missed 16 measured ones by 0.5 mm/s on average, and its quadrupole couplings missed 83 measured ones of various elements, three of them Sb's, by 10% in the median."}, "notes": ["The parameters are for atoms at rest. Velocities are for the γ ray of 37.13 keV. The coupling is eQVzz, for the ground level's tabulated quadrupole moment Q of −543 mb (Stone, IAEA, INDC(NDS)-0833, 2021).", "The isomer shift is against InSb, from the density at the nucleus by a straight line that is fitted to the measured shifts of 16 sites. In our tests that line put InSb itself at +0.47 mm/s, and not at zero. How well it ranks similar crystals hasn't been tested.", "Spin–orbit coupling is left out, which can move the gradients at and beside Sb. In our tests it moved some heavy elements' by next to nothing, and Bi's in Bi₂Se₃ by over half."], "structure": {"cell": {"a": 3.795, "b": 11.166, "c": 3.782}, "sites": [["Cu", "2a", 0, 0, 0], ["Cu", "4i", 0, 0.3238, 0], ["Cu", "4j", 0, 0.1726, 0.5], ["Sb", "2c", 0.5, 0, 0.5]], "relaxed_in": "r²SCAN", "starting_structure": "a calculated one from the Alexandria database"}, "values": {"sites": {"Sb": {"isomer_shift_mm_per_s": 1.1, "quadrupole_coupling_mm_per_s": -2.07, "Vzz_1e21_V_per_m2": 4.73, "asymmetry": 0.22, "Vzz_axis": "along b"}}}, "ground_state": {"method": "r²SCAN", "program": "dft", "energy_above_hull_meV_per_atom": 83, "magnetic_order": "none"}, "notes_on_the_results": {"notes": ["By Löwdin's projections, Sb's valence shell holds 1.72 s and 3.99 p electrons, of which the p orbital along the axis of Vzz holds 1.32 electrons, and the two across it 1.34 each on average. These counts move charge from anions to cations, so they compare only between sites with like neighbours, and to about 0.03 electron. In our tests an imbalance of under 0.2 electron followed the gradient poorly. In a few test crystals an s electron was worth about −19 mm/s of shift, and a p electron +1."]}, "run_times": {"this_property": ["r²SCAN single point with electric field gradients (6 atoms, 4,992 k-points): 26 s on 16 vCPUs (AMD EPYC).", "r²SCAN single point with electric field gradients (6 atoms, 2,304 k-points): 39 s on 4 vCPUs (AMD EPYC).", "r²SCAN single point (6 atoms, 1,200 k-points): 41 s on 4 vCPUs (AMD EPYC).", "Together these used 12 vCPU-minutes."]}}